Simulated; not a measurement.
{"formula": "Co2FeSi", "space_group": "Fm-3m", "property": "relaxed structure and ground state", "method": {"name": "optB86b-vdW", "program": "VASP 6.6.1", "in_general": "The crystal is relaxed with density functional theory in VASP, a plane-wave PAW code, using optB86b-vdW, a nonlocal van der Waals functional, with spin. DFT starts from a learned potential's guess (PET-MAD or PET-OMat) where that lies near the starting structure, and from the starting structure too where the guess goes far. A few collinear magnetic orders are tried wherever a moment survives, and the relaxation keeps the starting symmetry unless such an order lowers it. All this is at 0 K, for perfectly ordered crystals, without zero-point energy, spin–orbit coupling or a Hubbard U. VASP gives the energies, forces and stresses, and our own optimiser moves the atoms and the cell, with the stress corrected for the finite cutoff.", "caveats": ["This functional's exchange is a GGA's, which makes a magnetic insulator's gap far too narrow, or closes it. In our test rev-vdW-DF2 gave NiCl₂ 1.0 eV, where HSE06 gave 4.2."]}, "notes": ["This functional's exchange is a GGA's, which makes a magnetic insulator's gap far too narrow, or closes it. In our test rev-vdW-DF2 gave NiCl₂ 1.0 eV, where HSE06 gave 4.2."], "values": {"volume_Å3_per_atom": 10.92, "density_g_per_cm3": 7.67, "band_gap_eV": 0.0, "magnetic_order": "ferromagnetic", "net_spin_moment_μB_per_formula_unit": 5.41, "largest_atomic_spin_moment_μB": 2.75}, "structure": {"cell": {"a": 5.59}, "sites": [["Co", "8c", 0.25, 0.25, 0.25], ["Fe", "4a", 0, 0, 0], ["Si", "4b", 0.5, 0.5, 0.5]], "relaxed_in": "optB86b-vdW", "starting_structure": "a calculated one from the Materials Project", "before_relaxation": {"space_group": "Fm-3m", "cell": {"a": 5.599}, "sites": [["Co", "8c", 0.25, 0.25, 0.25], ["Fe", "4a", 0, 0, 0], ["Si", "4b", 0.5, 0.5, 0.5]]}}, "notes_on_the_results": {"notes": ["Relaxed Co₂FeSi: space group Fm-3m, 4 atoms in the primitive cell, 10.92 Å³ per atom, 7.67 g/cm³", "Neighbours: Co has 4 Si at 2.42 Å, 4 Fe at 2.42 Å and 6 Co at 2.80 Å. Fe has 8 Co at 2.42 Å and 6 Si at 2.80 Å. Si has 8 Co at 2.42 Å and 6 Fe at 2.80 Å. The shortest Fe–Fe distance is 3.95 Å and Si–Si 3.95 Å.", "Elemental Fe couldn't be calculated in optB86b-vdW, so there is no formation energy.", "Magnetism: ferromagnetic, with a net moment of 5.41 μB per formula unit (μ₀M = 1.443 T). The moments within atomic spheres, whose radii are about 0.4 of each atom's shortest bond and so grow with it, are Co 1.34, Fe 2.75 μB.", "This is the lowest state found from nine collinear starts. On the structure relaxed from parallel spins, rougher runs with fewer k-points give the states these energies in meV per Co or Fe atom, by the share of pairs that are opposed: parallel, 0; 1/4 of Co–Fe at 2.42 Å and 1/3 of Co–Co at 2.80 Å (1.0 μB on Co), +76; 1/4 of Co–Fe at 2.42 Å and half of Co–Co at 2.80 Å (0.9 μB on Co), +86. With each relaxed and with the full k-points, the best other state of short period lies 79 meV per Co or Fe atom higher. An order that turns over less often, as with two layers up and two down, or unevenly, as with one spin in four, lies closer to parallel spins, at +67 meV per Co or Fe atom with the full k-points, but isn't counted as the best other state. The list leaves out further states, from +126 up.", "Band gap (optB86b-vdW): none, so it is a metal. The density of states at the Fermi level, averaged over about 0.1 eV, is 0.84 per eV per atom. Its spin polarisation is 56%, in favour of the minority spin."]}, "run_times": {"this_calculation": ["VASP, optB86b-vdW single point, 11 runs: from 20 s (4 atoms, 5×5×5 k-mesh, spin-polarised, light settings) to 3.4 min (8 atoms, 256 k-points, spin-polarised, light settings) on 16 vCPUs, summing to 17 min.", "VASP, optB86b-vdW single point, 2 runs (16 atoms, spin-polarised): 3.5 min (128 k-points, light settings) and 6.9 min (280 k-points) on 32 vCPUs (Intel Xeon).", "The learned potential PET-OMat, finite-difference Hessian to precondition DFT's relaxation, 7 runs: from 9 s (4 atoms) to 12 s (16 atoms) on 4 vCPUs (AMD EPYC), summing to 72 s.", "VASP, optB86b-vdW relaxation, 6 runs (spin-polarised): from 1.7 min (4 atoms, 432 k-points, 3 steps) to 56 min (8 atoms, 216 k-points, 6 steps) on 16 vCPUs, summing to 92 min.", "VASP, optB86b-vdW relaxation (16 atoms, 108 k-points, spin-polarised, 6 steps): 15 min on 32 vCPUs (AMD EPYC).", "VASP, optB86b-vdW single point with band energies (4 atoms, 14×14×14 k-mesh, bands at 96 k-points, spin-polarised): 96 s on 16 vCPUs (AMD EPYC).", "Together these used 43 vCPU-hours."]}}